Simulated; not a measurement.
{"formula": "CaPd3F9", "space_group": "Cc", "property": "band gap", "method": {"name": "HSE06, without phonons or spin–orbit coupling", "program": "dft", "known_error": "In our one test on a magnet of a 4d or 5d metal HSE06's gap was about 2 eV wider than the measured one, and in 44 magnetic insulators of 3d metals it missed by 0.7 eV on average."}, "notes": ["Coordinates of k are in the reciprocal axes of the conventional cell.", "The remaining notes are on the crystal's structure and ground state.", "r²SCAN can choose the wrong magnetic order, or give one to a crystal that really has none."], "caution": "The crystal's structure or ground state is in some doubt; see the notes after the results.", "structure": {"cell": {"a": 16.417, "b": 4.981, "c": 11.683, "beta": 128.84}, "sites": [["Ca", "4a", 0, 0.1899, 0], ["Pd", "4a", 0.1072, 0.2924, 0.4019], ["Pd", "4a", 0.2497, 0.0762, 0.2641], ["Pd", "4a", 0.3819, 0.2529, 0.1188], ["F", "4a", 0.018, 0.4317, 0.7207], ["F", "4a", 0.08, 0.4317, 0.5409], ["F", "4a", 0.1229, 0.094, 0.2497], ["F", "4a", 0.158, 0.05, 0.0494], ["F", "4a", 0.2498, 0.4564, 0.0197], ["F", "4a", 0.3409, 0.1093, 0.4777], ["F", "4a", 0.3758, 0.0866, 0.2737], ["F", "4a", 0.3915, 0.3848, 0.9704], ["F", "4a", 0.4708, 0.4536, 0.7975]], "relaxed_in": "r²SCAN", "starting_structure": "a calculated one from the Alexandria database"}, "values": {"band_gap_eV": 2.2, "gap_type": "indirect, but nearly direct", "valence_top_at": "zone-boundary point k = (0.5, 0.5, −0.5)", "conduction_bottom_at": "zone-boundary point k = (0, 0, 0.5)", "least_direct_gap_eV": 2.22, "least_direct_gap_at": "zone-boundary point k = (0, 0, 0.5)"}, "ground_state": {"method": "r²SCAN", "program": "dft", "energy_above_hull_meV_per_atom": 98, "band_gap_eV": 0.85, "magnetic_order": "antiferromagnetic"}, "notes_on_the_results": {"notes": ["The remaining notes are on the crystal's structure and ground state.", "The crystal's relaxation moved far from the starting structure."]}, "run_times": {"this_property": ["HSE06 single point with band energies (26 atoms, 24 k-points, bands at 2 k-points, spin-polarised): 2.2 min on 16 vCPUs (AMD EPYC)."]}}